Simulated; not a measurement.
{"formula": "CuAlBr4", "space_group": "P-42c", "property": "point defect", "of": {"defect": "interstitial Br"}, "method": {"name": "HSE06 supercell at one k-point, with the atoms held where r²SCAN+rVV10 left them after a search in PBEsol, and corrected for its size", "program": "VASP 6.6.1, with our DFT code for the band gap and the permittivities, and pydefect 0.10.1 for the correction", "known_error": "This sort of defect wasn't checked systematically, but donors' levels deeper than 0.1 eV were 0.3 eV from measured ones on average, and anion vacancies' 0.5 eV; it binds localised holes less deeply than our study in r²SCAN, by up to 2 eV in the widest gaps."}, "notes": ["Charges from +1 to −1 were calculated, in a supercell of 48 atoms whose images lie 11.2 Å apart. There, at one mean-value k-point, away from Γ, VASP relaxed ten defect structures with PBEsol, and then, with r²SCAN+rVV10, the best at each charge that the defect held. A relaxation stops, often at its first step in the second functional, once it is predicted to gain under 4 meV more in the first or 8 meV in the second, and that gain is counted. One that runs out of steps may have up to 50 meV left. The size correction (after Kumagai and Oba) uses a static permittivity of 4.6 to 5.6 by axis.", "Each charge's spin was chosen at a k-point that splits degenerate levels, and in PBEsol unless another came close there, so a higher one may be the true one. Only its likeliest places were calculated, so a lower one may have been missed. Only the nearest neighbours are listed, so longer bonds may be left out.", "The remaining notes are on the crystal's structure and ground state.", "r²SCAN+rVV10 puts Cu's and Ag's filled d levels too high, so such a compound's gap is typically 1 to 2 eV too narrow, and can close."], "caution": "Some of these results are doubtful; see the notes after them.", "values": {"host_band_gap_eV": 3.99, "stable_charges": [0, -1], "transition_levels": [{"charges": "0/-1", "above_valence_band_eV": 1.39, "below_conduction_band_eV": 2.59}]}, "structure": {"cell": {"a": 5.617, "c": 10.573}, "sites": [["Cu", "2e", 0, 0, 0], ["Al", "2b", 0.5, 0, 0.25], ["Br", "8n", 0.2479, 0.265, 0.6267]], "relaxed_in": "r²SCAN+rVV10", "starting_structure": "a measured one from the Crystallography Open Database"}, "ground_state": {"method": "r²SCAN+rVV10", "program": "our DFT code", "energy_above_hull_meV_per_atom": 0, "magnetic_order": "none"}, "notes_on_the_results": {"notes": ["VASP then ran HSE06 on four of the defect's structures and on the perfect cell, with the atoms held. Those are the states that were stable in r²SCAN or might become so, and the hybrid hasn't tested any other charge. The valence-band top is the perfect cell's highest level, moved by r²SCAN's step from its k-point to the true top, and the gap of 4.0 eV is HSE06's by our DFT code.", "As the Fermi level rises through the gap, the defect's charge goes from 0 to −1. (0/−1) lies 1.39 eV above the valence-band top and 2.59 eV below the conduction-band bottom. No positive state was found to be stable in the gap (though the crossing (+1/0) lies only 0.32 eV inside the valence band).", "Counting from the valence-band top, the study from r²SCAN+rVV10's energies, in the same gap, has (+1/0) unsettled at 0.17 eV; (0/−1) at 1.75 eV. That study's energy at a charge of 0 isn't plain r²SCAN's, whose self-interaction tends to spread a carrier. The trapped hole's energy is taken from its orbital, as calculated in the same structure without that carrier.", "At a charge of −1, it has 1 Cu at 2.39 Å and 1 Al at 2.41 Å, and 2 Br atoms have moved 0.8 to 1.0 Å away from it. At a charge of 0, with one unpaired electron and 53% of the atoms' spin on one Cu, it has 1 Cu at 2.34 Å and 1 Al at 2.47 Å, and 2 Br atoms have moved 0.9 to 1.0 Å away from it.", "At a charge of +1, HSE06 leaves a force of 0.8 eV/Å, net of any in the perfect cell, on an atom of a localised state that misses being stable by 0.32 eV, so that state might gain up to some tenths of an eV by relaxing. With self-interaction taken out, the study in r²SCAN traps a hole 1.75 eV from the valence-band top, at a charge of 0. Methods can differ by half an eV or more on such a carrier, even on one structure.", "HSE06 often makes so wide a gap too narrow, by a few tenths of an eV or, in the widest, by over 2 eV, so levels may lie further from one edge or both than is given, and one just inside the true gap may be missed."]}, "run_times": {"this_property": ["Our DFT code, r²SCAN single point, 2 runs (12 atoms): 8 s (36 k-points) and 15 s (128 k-points) on 4 vCPUs (AMD EPYC).", "Our DFT code, r²SCAN single point with band energies, 3 runs (12 atoms): from 6 s (36 k-points, bands at 6 k-points) to 17 s (36 k-points, bands at 43 k-points) on 4 vCPUs (AMD EPYC), summing to 37 s.", "Our DFT code, HSE06 single point with band energies (12 atoms, 32 k-points, bands at 1 k-point): 52 s on 16 vCPUs (AMD EPYC).", "Our DFT code, r²SCAN DFPT Γ-point phonons, permittivity and Born charges with their ground state (12 atoms, 75 k-points, further k-points of its own for the field's response): 38 s on 16 vCPUs (AMD EPYC).", "pydefect, finite-size charge corrections, 17 runs: 1 to 3 s each on 4 vCPUs (AMD EPYC), summing to 34 s.", "Its runs, timed or not, include those on the perfect crystal, and the semilocal search for the defect's structures."]}}